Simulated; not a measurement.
{"formula": "Au7In3", "space_group": "P-1", "property": "plasma frequency and Fermi velocity", "method": {"name": "r²SCAN", "program": "The DFT code and BoltzTraP2 26.3.1", "known_error": "In our tests on 28 metals, its plasma frequencies missed the measured ones by 13% in the median and were mostly too high, most of all in the magnets Fe and FeSn, at 1.7 and 2.6 times the measured."}, "notes": ["BoltzTraP2 interpolated the bands from 11906 irreducible k-points. The sums over the Fermi surface are at 300 K, without spin–orbit coupling. The plasma frequency is Drude's, unscreened. All electrons are taken to have one mean free path λ, which isn't calculated. Correlations that make electrons heavier are left out."], "caution": "The crystal's structure or ground state is in some doubt; see the notes after the results.", "structure": {"cell": {"a": 4.792, "b": 5.71, "c": 7.641, "alpha": 72.07, "beta": 84.76, "gamma": 85.66}, "sites": [["Au", "1a", 0, 0, 0], ["Au", "2i", 0.2674, 0.7015, 0.6228], ["Au", "2i", 0.2971, 0.0726, 0.2733], ["Au", "2i", 0.4734, 0.6857, 0.1064], ["In", "1c", 0, 0.5, 0], ["In", "2i", 0.1913, 0.2352, 0.6026]], "relaxed_in": "r²SCAN", "starting_structure": "a calculated one from the Alexandria database"}, "values": {"plasma_frequency_eV": 6.54, "rms_fermi_velocity_1e5_m_per_s": 10.4, "resistivity_times_mean_free_path_1e-16_ohm_m2": 12.6, "lowest_plasma_frequency_eV": 6.21, "highest_plasma_frequency_eV": 6.95, "resistivity_times_mean_free_path_along_best_axis_1e-16_ohm_m2": 11.2, "resistivity_times_mean_free_path_along_worst_axis_1e-16_ohm_m2": 13.6}, "ground_state": {"method": "r²SCAN", "program": "dft", "energy_above_hull_meV_per_atom": 24, "magnetic_order": "none"}, "notes_on_the_results": {"notes": ["The plasma frequency is 6.95 eV at 28° from [110], 6.43 at 16° from [1−1−1] and 6.21 at 9° from [01−1], with a root mean square of 6.54. On their own k-mesh, these sums have 0.30 states per eV and atom at the Fermi level.", "The resistivity times λ is 11.2 × 10⁻¹⁶ Ω m² at 24° from [111], 13.1 at 20° from [1−1−1] and 13.6 at 14° from [01−1], with a harmonic mean of 12.6.", "The remaining notes are on the crystal's structure and ground state.", "The crystal lies 24 meV per atom above another structure of this formula, one from the Materials Project in space group P-3c1."]}, "run_times": {"this_property": ["r²SCAN single point with band energies, 26 runs (10 atoms, 270 k-points): from 17 s (bands at 320 k-points) to 62 s (bands at 916 k-points) on 16 vCPUs, summing to 17 min.", "BoltzTraP2, band interpolation and Boltzmann transport, 3 runs (10 atoms, 6 bands): from 15 s (194 irreducible k-points) to 16 s (1,502 irreducible k-points) on 4 vCPUs (AMD EPYC), summing to 47 s.", "BoltzTraP2, band interpolation and Boltzmann transport, 2 runs (10 atoms, 6 bands): 44 s (4,316 irreducible k-points) and 4.9 min (11,906 irreducible k-points) on 32 vCPUs.", "Together these used 7.6 vCPU-hours."]}}